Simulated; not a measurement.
{"formula": "C14H14N4", "space_group": "P-1", "property": "Bader charges", "method": {"name": "r²SCAN+rVV10, with Bader's analysis of the density", "program": "our DFT code", "known_error": "In our tests on over 100 crystals, our DFT code's and VASP's mean charges of an element differed by 0.01 e in the median, and by about 0.3 e at most, in perchlorates, where our DFT code's match a calculation with all the electrons."}, "notes": ["Sites are numbered by element in the order of the structure's list, and are given only where an element's atoms differ by 0.05 e or more.", "A Bader charge is not an oxidation state: in a salt it's usually smaller, and in an alloy it also counts how the atoms share the space.", "Our own script averages the atoms' charges, and gives any maximum of the density on a bond between two like atoms of a non-metal or metalloid to those atoms.", "The remaining notes are on the crystal's structure and ground state.", "In a crystal of molecules, the gap in r²SCAN+rVV10 was typically 35 to 45% narrower than by G₀W₀ in our tests."], "values": {"mean_charges_e": {"C": 0.3, "H": 0.06, "N": -1.26}, "charges_of_unlike_sites_e": {"C1": -0.01, "C2": 0.52, "C3": 0.76, "C4": -0.04, "C5": -0.05, "C6": 0.56, "C7": 0.37, "H1": 0.04, "H2": 0.09, "H3": 0.0, "H4": 0.1, "H5": 0.06, "H6": 0.06, "H7": 0.06}, "mean_basin_volumes_Å3": {"C": 9.6, "H": 6.5, "N": 15.8}}, "structure": {"cell": {"a": 5.901, "b": 6.817, "c": 7.754, "alpha": 100.88, "beta": 98.52, "gamma": 106.15}, "sites": [["C", "2i", 0.0058, 0.2663, 0.015], ["C", "2i", 0.0373, 0.1686, 0.7086], ["C", "2i", 0.1066, 0.3618, 0.2066], ["C", "2i", 0.1488, 0.2652, 0.8869], ["C", "2i", 0.2431, 0.8258, 0.0446], ["C", "2i", 0.3375, 0.9176, 0.2262], ["C", "2i", 0.4062, 0.5461, 0.4602], ["H", "2i", -0.0248, 0.3463, 0.2943], ["H", "2i", 0.1444, 0.1609, 0.6064], ["H", "2i", 0.2547, 0.5188, 0.5296], ["H", "2i", 0.3426, 0.3392, 0.925], ["H", "2i", 0.3614, 0.8226, 0.9501], ["H", "2i", 0.4895, 0.7164, 0.4835], ["H", "2i", 0.5311, 0.9892, 0.2772], ["N", "2i", 0.2016, 0.9233, 0.349], ["N", "2i", 0.3301, 0.4573, 0.2688]], "relaxed_in": "r²SCAN+rVV10", "starting_structure": "a measured one from the Crystallography Open Database"}, "ground_state": {"method": "r²SCAN+rVV10", "program": "our DFT code", "energy_above_hull_meV_per_atom": 230, "magnetic_order": "none"}, "run_times": {"this_property": ["Our DFT code, r²SCAN+rVV10 single point with Bader charges (32 atoms, 140 k-points): 17 s on 16 vCPUs (AMD EPYC)."]}}